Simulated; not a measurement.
{"formula": "NbMnRh2", "space_group": "Pmmn", "property": "altermagnetism and spin splitting", "method": {"name": "r²SCAN", "program": "dft", "known_error": "Its classing of a given order agreed with a second analysis for all 137 antiferromagnets in our tests, so it is as sure as the calculated order and structure."}, "notes": ["The remaining notes are on the crystal's structure and ground state.", "r²SCAN can give a metal moments that are too large, or that the real one lacks, and can choose the wrong order."], "caution": "The crystal's structure or ground state is in some doubt; see the notes after the results.", "values": {"is_altermagnet": false, "largest_spin_moment_within_a_sphere_μB": 3.81}, "structure": {"origin_choice": 2, "cell": {"a": 4.424, "b": 5.729, "c": 4.682}, "sites": [["Nb", "2a", 0.25, 0.25, 0.1866], ["Mn", "2b", 0.25, 0.75, 0.2107], ["Rh", "4e", 0.25, 0.002, 0.6905]], "relaxed_in": "r²SCAN", "starting_structure": "a calculated one from the Alexandria database"}, "ground_state": {"method": "r²SCAN", "program": "dft", "energy_above_hull_meV_per_atom": 0, "magnetic_order": "antiferromagnetic"}, "notes_on_the_results": {"notes": ["In the calculated order, spins are parallel out to 4.42 Å, and opposed in all of the Mn–Mn pairs at 4.52 Å and in all at 4.68 Å. The real crystal's pattern can be another.", "It isn't an altermagnet, since a translation takes one spin's atoms to the other's, which makes the two spins' bands the same at every k-point. None of the orders that were searched is one.", "The remaining notes are on the crystal's structure and ground state.", "Against the structure on which the magnetic orders were first compared, the lowest one's relaxation strains the crystal by up to 2.0% and shifts atoms by up to 0.09 Å."]}}